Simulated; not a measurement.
{"formula": "Ti5Au6Al", "space_group": "Immm", "property": "magnetic ground state among collinear orders", "method": {"name": "r²SCAN", "program": "dft", "known_error": "On metals with no moment on V to Ni or in an f shell in our tests, it told rightly whether a magnet has a net moment or is an antiferromagnet in 4 of 7, gave moments to 7 of 18 that have no magnetic order, and made weak magnets' moments several times too large. Its competing phases and elements may have used any of our builds. Put on one zero, their energies agreed within 0.13 meV per atom in nine of ten, but about one magnetic run in fifty ended in another state."}, "notes": ["The moments are spins alone, and a site's is that within a sphere whose radius is about 0.4 of its atom's shortest bond.", "A label such as Ti1 counts that element's sites, in the structure's order.", "The values with spin–orbit coupling rest on a further run, with no atom moved and the spins started along c. All the others leave it out.", "The polarisation is averaged over about 0.1 eV.", "r²SCAN can give a metal moments that are too large, or that the real one lacks, and can choose the wrong order."], "caution": "Some of these results are doubtful; see the notes after them.", "structure": {"cell": {"a": 4.459, "b": 6.823, "c": 13.322}, "sites": [["Ti", "2a", 0, 0, 0], ["Ti", "4i", 0, 0, 0.3101], ["Ti", "4j", 0.5, 0, 0.1595], ["Au", "4h", 0, 0.2231, 0.5], ["Au", "8l", 0, 0.2762, 0.1557], ["Al", "2d", 0.5, 0, 0.5]], "relaxed_in": "r²SCAN", "starting_structure": "a calculated one from the Alexandria database"}, "values": {"magnetic_order": "ferromagnetic", "kind_of_order_is_decided_in_this_method": false, "net_moment_μB_per_formula_unit": 5.0, "magnetisation_T": 0.29, "site_moments_μB": {"Ti1": 0.68, "Ti2": 0.6, "Ti3": 1.01, "Au1": 0.03, "Au2": 0.04}, "spin_polarisation_at_fermi_level_percent": 19, "with_spin_orbit": {"sizes_of_spin_moments_μB": {"Ti": {"from": 0.58, "to": 1.01}}, "net_spin_moment_μB_per_formula_unit": 4.95}, "without_it_on_the_same_k_points": {"sizes_of_spin_moments_μB": {"Ti": {"from": 0.59, "to": 1.02}}, "net_spin_moment_μB_per_formula_unit": 5.02}, "list_of_orders": [{"order": "parallel spins", "energy_meV_per_magnetic_atom": 0}, {"order": "spins opposed in none of the Ti2–Ti3 pairs at 3.00 Å, none of the Ti1–Ti3 pairs at 3.08 Å and half of the Ti2–Ti3 pairs at 3.44 Å", "energy_meV_per_magnetic_atom": 4.1}, {"order": "spins opposed in none of the Ti2–Ti3 pairs at 3.00 Å, none of the Ti1–Ti3 pairs at 3.08 Å and all of the Ti2–Ti3 pairs at 3.44 Å", "energy_meV_per_magnetic_atom": 15.9}]}, "ground_state": {"method": "r²SCAN", "program": "dft", "energy_above_hull_meV_per_atom": 49}, "notes_on_the_results": {"notes": ["By their coarse meshes of k-points, the list's energies can be several meV off.", "The magnetic order is undecided, since the lowest states are too close to rank with confidence. One of them has opposed spins and no net moment, and the values are for another.", "This is the lowest state found from 24 collinear starts. The list's distances and energies, per Ti, are from rougher runs with fewer k-points, on the structure relaxed from parallel spins. With the two compared states relaxed and with the full k-points, the best other state lies 1.6 meV per Ti higher. The list leaves out further states, from +20 up."]}}